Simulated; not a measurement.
{"material": "monolayer PdSe₂ on Pt(111)", "family": "contacts to monolayer semiconductors", "design": {"channel": "PdSe2", "contact": "Pt", "face": null}, "system": "monolayer PdSe₂ on Pt(111)", "channel": "PdSe₂", "contact": "Pt", "contact_structure": "fcc", "contact_face": "(111)", "method": "One unstrained sheet on a slab of the contact, relaxed in r²SCAN+rVV10 by our DFT code, with 0.1 eV of Gaussian smearing, from a structure that the learned potential PET-MAD had chosen and relaxed. The free sheet's HSE06 band edges, with spin–orbit shifts from r²SCAN in VASP, are placed by the electrostatic potential at the sheet's innermost atoms. The values are the cells' weighted mean.", "check_against_measurements": {"summary": "Against published spectra of 18 monolayers on clean conductors (such as those of Bruix et al.), hole barriers were 0.20 eV off (root mean square, and 0.64 at worst), and the change from one channel to another 0.13 eV off, while three monolayer transistors' electron barriers (Xing et al. and Liu et al.) were 0.16 to 0.63 eV under the calculated ones. The change from one contact to another is much less sure: in those spectra it was 0.23 eV off, no better than predicting no change (0.20), and in devices, mostly of thicker flakes that were calculated as one sheet, it was 0.34 eV off against 0.42, a gain that rests on one laboratory's series, with only 5 of 14 large calculated changes measured at half their size or more. One more measured contact gave no result, as its relaxation didn't settle. A later comparison, with one spectrum each of MoSSe, WSSe, PtTe₂, phosphorene, arsenene and PbI₂ (such as that of Sakano et al.), was worse: their hole barriers were 0.38 eV off (0.73 for phosphorene), and a change of channel 0.41 eV, against 0.73 for predicting none. Beyond those, only the dichalcogenides of Mo and W, PtSe₂, InSe and GaSe were compared. The other properties, the metallic compounds and most of the other contacts weren't.", "properties": {"electron barrier": {"bar": "missed, with an error of 0.23 eV in a change of contact in spectra, against 0.20 for predicting no change, though it met the bar in devices and, over all the spectra, for a change of channel", "least_change_taken_as_resolved": "0.45 eV"}, "hole barrier": {"bar": "missed, with an error of 0.23 eV in a change of contact in spectra, against 0.20 for predicting no change, though it met the bar in devices and, over all the spectra, for a change of channel", "least_change_taken_as_resolved": "0.45 eV"}}, "failed": {"a barrier's change between two contacts, against spectra": "an error in a change of 0.23 eV, against a bar of 0.40 and 0.20 for predicting no change, though it beat that against devices"}}, "limits": "This is an ideal, clean and static contact to an undoped sheet, unlike a metal that is evaporated straight onto one. The free sheet's edges are moved rigidly, which leaves out the contact's screening of the gap and the mixing of their states. Barriers read from transistors can be far lower. Only pure Fe, Co and Ni have spin, and no charge density wave is looked for. The sheet can shift one thin slab's work function by up to about 0.3 eV.", "caution": "Some of these results are doubtful; see the notes after them.", "definitions": "The electron barrier is the sheet's conduction edge less the Fermi level, and the hole barrier the Fermi level less its valence edge. The spacing is between the two facing planes of atoms. The work of separation parts the two without letting either relax.", "free_sheet": {"structure": "pentagonal", "lattice_A": [5.642, 5.847], "ionisation_energy_eV": 5.971, "electron_affinity_eV": 3.726}, "values": {"electron_barrier_eV": 1.029, "hole_barrier_eV": 1.216, "work_function_of_slab_underside_eV": 5.848, "vacuum_level_change_on_adding_sheet_eV": -0.755, "rigid_work_of_separation_J_per_m2": 1.753, "spacing_between_outer_planes_A": 2.195}, "cells": [{"contact_thickness": "4 planes", "contact_strains": [0.0209, -0.0313], "area_A2": 98.95, "weight": 0.5, "values": {"electron_barrier_eV": 1.044, "hole_barrier_eV": 1.201, "work_function_of_slab_underside_eV": 5.865, "vacuum_level_change_on_adding_sheet_eV": -0.781, "rigid_work_of_separation_J_per_m2": 1.671, "spacing_between_outer_planes_A": 2.203}, "largest_force_eV_per_A": 0.032, "structure_from_learned_potential": {"cell_A": [[5.642, 5.847, 0.0], [-11.283, 5.847, 0.0], [0.0, 0.0, 24.86]], "symbols": ["Se", "Se", "Pd", "Pd", "Se", "Se", "Se", "Se", "Pd", "Pd", "Se", "Se", "Se", "Se", "Pd", "Pd", "Se", "Se", "Pt", "Pt", "Pt", "Pt", "Pt", "Pt", "Pt", "Pt", "Pt", "Pt", "Pt", "Pt", "Pt", "Pt", "Pt", "Pt", "Pt", "Pt", "Pt", "Pt", "Pt", "Pt", "Pt", "Pt", "Pt", "Pt", "Pt", "Pt", "Pt", "Pt", "Pt", "Pt", "Pt", "Pt", "Pt", "Pt", "Pt", "Pt", "Pt", "Pt", "Pt", "Pt", "Pt", "Pt", "Pt", "Pt", "Pt", "Pt", "Pt", "Pt", "Pt", "Pt", "Pt", "Pt", "Pt", "Pt", "Pt", "Pt", "Pt", "Pt"], "positions_A": [[-7.09, 6.125, 17.86], [-5.484, 9.039, 17.857], [-4.998, 6.876, 16.851], [-1.995, 9.817, 16.926], [-4.214, 10.428, 15.964], [-2.762, 7.643, 16.277], [-1.304, 0.278, 17.714], [0.094, 3.153, 17.55], [0.733, 1.021, 16.555], [3.712, 3.923, 16.88], [1.468, 4.662, 16.315], [3.127, 1.702, 16.067], [-1.518, 6.057, 17.58], [0.163, 9.048, 17.797], [0.668, 6.856, 16.917], [3.624, 9.781, 16.528], [1.226, 10.472, 15.953], [2.909, 7.454, 16.224], [0.002, -0.009, 13.937], [1.849, 1.954, 13.906], [-0.741, 2.714, 13.942], [-3.363, 3.467, 13.923], [-5.996, 4.216, 14.043], [-8.56, 5.005, 13.884], [3.796, 3.9, 13.936], [1.127, 4.628, 13.952], [-1.472, 5.395, 13.947], [-4.165, 6.237, 13.909], [-6.778, 7.021, 14.042], [3.049, 6.579, 13.962], [0.408, 7.328, 13.967], [-2.172, 8.069, 13.964], [-4.885, 8.942, 13.995], [-6.018, 10.134, 11.619], [-9.779, 6.236, 11.619], [-1.128, 1.169, 11.619], [1.88, 7.795, 11.619], [-0.752, 8.575, 11.619], [-3.385, 9.354, 11.619], [-7.898, 8.185, 11.619], [0.752, 3.118, 11.619], [-1.88, 3.898, 11.619], [-4.513, 4.677, 11.619], [-7.146, 5.457, 11.619], [2.633, 5.067, 11.619], [0.0, 5.847, 11.619], [-2.633, 6.626, 11.619], [-5.266, 7.406, 11.619], [-6.394, 8.575, 9.325], [-4.513, 10.524, 9.325], [4.137, 5.457, 9.325], [1.504, 6.236, 9.325], [-1.128, 7.016, 9.325], [-3.761, 7.795, 9.325], [-8.274, 6.626, 9.325], [0.376, 1.559, 9.325], [-2.257, 2.339, 9.325], [-4.889, 3.118, 9.325], [-7.522, 3.898, 9.325], [2.257, 3.508, 9.325], [-0.376, 4.288, 9.325], [-3.009, 5.067, 9.325], [-5.642, 5.847, 9.325], [-6.77, 7.016, 7.0], [-4.889, 8.965, 7.0], [3.761, 3.898, 7.0], [1.128, 4.677, 7.0], [-1.504, 5.457, 7.0], [-4.137, 6.236, 7.0], [-8.65, 5.067, 7.0], [0.0, 0.0, 7.0], [3.009, 6.626, 7.0], [0.376, 7.406, 7.0], [-2.257, 8.185, 7.0], [1.88, 1.949, 7.0], [-0.752, 2.728, 7.0], [-3.385, 3.508, 7.0], [-6.018, 4.288, 7.0]]}, "structure_after_dft": {"cell_A": [[5.642, 5.847, 0.0], [-11.283, 5.847, 0.0], [0.0, 0.0, 24.86]], "symbols": ["Se", "Se", "Pd", "Pd", "Se", "Se", "Se", "Se", "Pd", "Pd", "Se", "Se", "Se", "Se", "Pd", "Pd", "Se", "Se", "Pt", "Pt", "Pt", "Pt", "Pt", "Pt", "Pt", "Pt", "Pt", "Pt", "Pt", "Pt", "Pt", "Pt", "Pt", "Pt", "Pt", "Pt", "Pt", "Pt", "Pt", "Pt", "Pt", "Pt", "Pt", "Pt", "Pt", "Pt", "Pt", "Pt", "Pt", "Pt", "Pt", "Pt", "Pt", "Pt", "Pt", "Pt", "Pt", "Pt", "Pt", "Pt", "Pt", "Pt", "Pt", "Pt", "Pt", "Pt", "Pt", "Pt", "Pt", "Pt", "Pt", "Pt", "Pt", "Pt", "Pt", "Pt", "Pt", "Pt"], "positions_A": [[-7.066, 6.132, 17.874], [-5.564, 9.012, 17.864], [-5.024, 6.895, 16.774], [-2.021, 9.836, 16.95], [-4.224, 10.439, 15.958], [-2.773, 7.68, 16.277], [-1.317, 0.248, 17.729], [0.042, 3.135, 17.544], [0.695, 1.024, 16.528], [3.684, 3.943, 16.806], [1.409, 4.671, 16.318], [3.098, 1.717, 16.048], [-1.561, 6.06, 17.571], [0.112, 9.042, 17.866], [0.627, 6.883, 16.892], [3.6, 9.803, 16.46], [1.161, 10.464, 15.96], [2.883, 7.462, 16.238], [-0.029, 0.022, 13.884], [1.835, 1.98, 13.898], [-0.774, 2.732, 13.911], [-3.393, 3.462, 13.895], [-6.031, 4.221, 13.991], [-8.613, 5.032, 13.872], [3.774, 3.92, 13.912], [1.101, 4.647, 13.946], [-1.512, 5.411, 13.914], [-4.193, 6.217, 13.896], [-6.806, 7.033, 14.011], [3.019, 6.602, 13.962], [0.37, 7.338, 13.944], [-2.227, 8.078, 13.949], [-4.898, 8.944, 13.964], [-6.018, 10.134, 11.609], [-9.779, 6.236, 11.609], [-1.128, 1.169, 11.609], [1.88, 7.795, 11.609], [-0.752, 8.575, 11.609], [-3.385, 9.354, 11.609], [-7.898, 8.185, 11.609], [0.752, 3.118, 11.609], [-1.88, 3.898, 11.609], [-4.513, 4.677, 11.609], [-7.146, 5.457, 11.609], [2.633, 5.067, 11.609], [0.0, 5.847, 11.609], [-2.633, 6.626, 11.609], [-5.266, 7.406, 11.609], [-6.394, 8.575, 9.333], [-4.513, 10.524, 9.333], [4.137, 5.457, 9.333], [1.504, 6.236, 9.333], [-1.128, 7.016, 9.333], [-3.761, 7.795, 9.333], [-8.274, 6.626, 9.333], [0.376, 1.559, 9.333], [-2.257, 2.339, 9.333], [-4.889, 3.118, 9.333], [-7.522, 3.898, 9.333], [2.257, 3.508, 9.333], [-0.376, 4.288, 9.333], [-3.009, 5.067, 9.333], [-5.642, 5.847, 9.333], [-6.77, 7.016, 7.03], [-4.889, 8.965, 7.03], [3.761, 3.898, 7.03], [1.128, 4.677, 7.03], [-1.504, 5.457, 7.03], [-4.137, 6.236, 7.03], [-8.65, 5.067, 7.03], [0.0, 0.0, 7.03], [3.009, 6.626, 7.03], [0.376, 7.406, 7.03], [-2.257, 8.185, 7.03], [1.88, 1.949, 7.03], [-0.752, 2.728, 7.03], [-3.385, 3.508, 7.03], [-6.018, 4.288, 7.03]]}}, {"contact_thickness": "5 planes", "contact_strains": [0.0209, -0.0313], "area_A2": 98.95, "weight": 0.5, "values": {"electron_barrier_eV": 1.015, "hole_barrier_eV": 1.23, "work_function_of_slab_underside_eV": 5.832, "vacuum_level_change_on_adding_sheet_eV": -0.728, "rigid_work_of_separation_J_per_m2": 1.835, "spacing_between_outer_planes_A": 2.187}, "largest_force_eV_per_A": 0.018, "structure_from_learned_potential": {"cell_A": [[5.642, 5.847, 0.0], [-11.283, 5.847, 0.0], [0.0, 0.0, 27.164]], "symbols": ["Se", "Se", "Pd", "Pd", "Se", "Se", "Se", "Se", "Pd", "Pd", "Se", "Se", "Se", "Se", "Pd", "Pd", "Se", "Se", "Pt", "Pt", "Pt", "Pt", "Pt", "Pt", "Pt", "Pt", "Pt", "Pt", "Pt", "Pt", "Pt", "Pt", "Pt", "Pt", "Pt", "Pt", "Pt", "Pt", "Pt", "Pt", "Pt", "Pt", "Pt", "Pt", "Pt", "Pt", "Pt", "Pt", "Pt", "Pt", "Pt", "Pt", "Pt", "Pt", "Pt", "Pt", "Pt", "Pt", "Pt", "Pt", "Pt", "Pt", "Pt", "Pt", "Pt", "Pt", "Pt", "Pt", "Pt", "Pt", "Pt", "Pt", "Pt", "Pt", "Pt", "Pt", "Pt", "Pt", "Pt", "Pt", "Pt", "Pt", "Pt", "Pt", "Pt", "Pt", "Pt", "Pt", "Pt", "Pt", "Pt", "Pt", "Pt"], "positions_A": [[-3.021, 11.518, 19.889], [-1.345, 14.51, 20.106], [-0.837, 12.318, 19.226], [2.122, 15.242, 18.838], [-0.278, 15.932, 18.261], [1.406, 12.915, 18.534], [2.684, 5.737, 20.164], [4.29, 8.652, 20.164], [4.777, 6.488, 19.158], [7.781, 9.43, 19.229], [5.559, 10.04, 18.268], [7.014, 7.254, 18.586], [2.829, 11.583, 20.027], [4.232, 14.46, 19.862], [4.867, 12.327, 18.866], [7.844, 15.229, 19.188], [5.603, 15.97, 18.624], [7.257, 13.009, 18.372], [-0.032, -0.0, 16.216], [1.962, 1.831, 16.274], [-0.752, 2.704, 16.307], [-3.353, 3.513, 16.246], [-6.022, 4.241, 16.262], [-8.622, 5.006, 16.256], [3.782, 3.823, 16.358], [1.22, 4.611, 16.193], [-1.503, 5.447, 16.248], [-4.097, 6.19, 16.273], [-6.74, 6.938, 16.277], [2.996, 6.63, 16.355], [0.341, 7.412, 16.213], [-2.247, 8.171, 16.251], [-4.868, 8.922, 16.234], [-6.018, 10.134, 13.922], [-9.779, 6.236, 13.922], [-1.128, 1.169, 13.922], [1.88, 7.795, 13.922], [-0.752, 8.575, 13.922], [-3.385, 9.354, 13.922], [-7.898, 8.185, 13.922], [0.752, 3.118, 13.922], [-1.88, 3.898, 13.922], [-4.513, 4.677, 13.922], [-7.146, 5.457, 13.922], [2.633, 5.067, 13.922], [0.0, 5.847, 13.922], [-2.633, 6.626, 13.922], [-5.266, 7.406, 13.922], [-6.394, 8.575, 11.62], [-4.513, 10.524, 11.62], [4.137, 5.457, 11.62], [1.504, 6.236, 11.62], [-1.128, 7.016, 11.62], [-3.761, 7.795, 11.62], [-8.274, 6.626, 11.62], [0.376, 1.559, 11.62], [-2.257, 2.339, 11.62], [-4.889, 3.118, 11.62], [-7.522, 3.898, 11.62], [2.257, 3.508, 11.62], [-0.376, 4.288, 11.62], [-3.009, 5.067, 11.62], [-5.642, 5.847, 11.62], [-6.77, 7.016, 9.328], [-4.889, 8.965, 9.328], [3.761, 3.898, 9.328], [1.128, 4.677, 9.328], [-1.504, 5.457, 9.328], [-4.137, 6.236, 9.328], [-8.65, 5.067, 9.328], [0.0, 0.0, 9.328], [3.009, 6.626, 9.328], [0.376, 7.406, 9.328], [-2.257, 8.185, 9.328], [1.88, 1.949, 9.328], [-0.752, 2.728, 9.328], [-3.385, 3.508, 9.328], [-6.018, 4.288, 9.328], [-7.146, 5.457, 7.0], [-5.266, 7.406, 7.0], [-7.898, 8.185, 7.0], [0.752, 3.118, 7.0], [-1.88, 3.898, 7.0], [-4.513, 4.677, 7.0], [-3.385, 9.354, 7.0], [-6.018, 10.134, 7.0], [2.633, 5.067, 7.0], [0.0, 5.847, 7.0], [-2.633, 6.626, 7.0], [-9.779, 6.236, 7.0], [-1.128, 1.169, 7.0], [1.88, 7.795, 7.0], [-0.752, 8.575, 7.0]]}, "structure_after_dft": {"cell_A": [[5.642, 5.847, 0.0], [-11.283, 5.847, 0.0], [0.0, 0.0, 27.164]], "symbols": ["Se", "Se", "Pd", "Pd", "Se", "Se", "Se", "Se", "Pd", "Pd", "Se", "Se", "Se", "Se", "Pd", "Pd", "Se", "Se", "Pt", "Pt", "Pt", "Pt", "Pt", "Pt", "Pt", "Pt", "Pt", "Pt", "Pt", "Pt", "Pt", "Pt", "Pt", "Pt", "Pt", "Pt", "Pt", "Pt", "Pt", "Pt", "Pt", "Pt", "Pt", "Pt", "Pt", "Pt", "Pt", "Pt", "Pt", "Pt", "Pt", "Pt", "Pt", "Pt", "Pt", "Pt", "Pt", "Pt", "Pt", "Pt", "Pt", "Pt", "Pt", "Pt", "Pt", "Pt", "Pt", "Pt", "Pt", "Pt", "Pt", "Pt", "Pt", "Pt", "Pt", "Pt", "Pt", "Pt", "Pt", "Pt", "Pt", "Pt", "Pt", "Pt", "Pt", "Pt", "Pt", "Pt", "Pt", "Pt", "Pt", "Pt", "Pt"], "positions_A": [[-3.061, 11.508, 19.828], [-1.387, 14.472, 20.178], [-0.876, 12.336, 19.16], [2.114, 15.262, 18.699], [-0.36, 15.926, 18.232], [1.383, 12.918, 18.511], [2.755, 5.724, 20.2], [4.207, 8.613, 20.163], [4.755, 6.51, 19.054], [7.778, 9.444, 19.256], [5.58, 10.053, 18.244], [7.006, 7.303, 18.563], [2.835, 11.539, 20.01], [4.179, 14.431, 19.819], [4.837, 12.327, 18.798], [7.835, 15.24, 19.078], [5.558, 15.969, 18.603], [7.253, 13.009, 18.334], [-0.046, -0.043, 16.196], [1.917, 1.823, 16.246], [-0.742, 2.709, 16.259], [-3.36, 3.522, 16.214], [-6.033, 4.239, 16.24], [-8.651, 5.0, 16.207], [3.752, 3.814, 16.29], [1.176, 4.645, 16.162], [-1.52, 5.468, 16.186], [-4.118, 6.197, 16.253], [-6.773, 6.929, 16.244], [2.987, 6.645, 16.306], [0.348, 7.429, 16.198], [-2.267, 8.173, 16.208], [-4.896, 8.894, 16.195], [-6.018, 10.134, 13.899], [-9.779, 6.236, 13.899], [-1.128, 1.169, 13.899], [1.88, 7.795, 13.899], [-0.752, 8.575, 13.899], [-3.385, 9.354, 13.899], [-7.898, 8.185, 13.899], [0.752, 3.118, 13.899], [-1.88, 3.898, 13.899], [-4.513, 4.677, 13.899], [-7.146, 5.457, 13.899], [2.633, 5.067, 13.899], [0.0, 5.847, 13.899], [-2.633, 6.626, 13.899], [-5.266, 7.406, 13.899], [-6.394, 8.575, 11.626], [-4.513, 10.524, 11.626], [4.137, 5.457, 11.626], [1.504, 6.236, 11.626], [-1.128, 7.016, 11.626], [-3.761, 7.795, 11.626], [-8.274, 6.626, 11.626], [0.376, 1.559, 11.626], [-2.257, 2.339, 11.626], [-4.889, 3.118, 11.626], [-7.522, 3.898, 11.626], [2.257, 3.508, 11.626], [-0.376, 4.288, 11.626], [-3.009, 5.067, 11.626], [-5.642, 5.847, 11.626], [-6.77, 7.016, 9.356], [-4.889, 8.965, 9.356], [3.761, 3.898, 9.356], [1.128, 4.677, 9.356], [-1.504, 5.457, 9.356], [-4.137, 6.236, 9.356], [-8.65, 5.067, 9.356], [0.0, 0.0, 9.356], [3.009, 6.626, 9.356], [0.376, 7.406, 9.356], [-2.257, 8.185, 9.356], [1.88, 1.949, 9.356], [-0.752, 2.728, 9.356], [-3.385, 3.508, 9.356], [-6.018, 4.288, 9.356], [-7.146, 5.457, 7.052], [-5.266, 7.406, 7.052], [-7.898, 8.185, 7.052], [0.752, 3.118, 7.052], [-1.88, 3.898, 7.052], [-4.513, 4.677, 7.052], [-3.385, 9.354, 7.052], [-6.018, 10.134, 7.052], [2.633, 5.067, 7.052], [0.0, 5.847, 7.052], [-2.633, 6.626, 7.052], [-9.779, 6.236, 7.052], [-1.128, 1.169, 7.052], [1.88, 7.795, 7.052], [-0.752, 8.575, 7.052]]}}], "notes_on_the_results": {"notes": ["a bond in the sheet has changed by over 10%, so the barriers only say where the free sheet's edges would lie"]}, "run_times": ["starting structure from the learned potential PET-MAD, 2 runs (78 to 93 atoms): 49 to 63 s each on 16 vCPUs (AMD EPYC).", "r²SCAN+rVV10 relaxation in our DFT code, 2 runs (78 to 93 atoms): 911 to 1,439 s each on 16 vCPUs (Intel Xeon).", "r²SCAN+rVV10 single point in our DFT code, 2 runs (78 to 93 atoms): 134 to 278 s each on 60 vCPUs (AMD EPYC).", "r²SCAN+rVV10 single points on the whole and its two parts in our DFT code, 2 runs (78 to 93 atoms): 230 to 248 s each on 16 vCPUs (AMD EPYC)."]}